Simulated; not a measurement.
{"formula": "Mg2CrV3O8", "space_group": "R-3", "property": "infrared spectrum", "method": {"name": "r²SCAN+U (U = 1 eV on Cr and 1 eV on V), from the harmonic vibrations at Γ and the Born charges, with those charges from Berry phases, and with the electronic permittivity in HSE06", "program": "dft", "known_error": "In our tests of r²SCAN on 200 measured infrared and Raman lines of 41 crystals, half of the frequencies were within 1.6% and nine in ten within 7%, soft ones worst, but no intensity was compared with a measurement; none of those tests was on a magnet."}, "notes": ["In our tests HSE06's electronic permittivity was 5% below the measured one in MnO, and 7 to 25% below PBEsol+U's in four oxides.", "By symmetry, the optical modes are 5Ag + 5Eg, seen in Raman spectra alone; and 8Au + 8Eu, seen in infrared spectra alone.", "Only a few kinds of bond are examined in naming a mode's motion, so it may also stretch others.", "The lines are at their harmonic, transverse frequencies. Stability away from Γ wasn't calculated. Intensities are areas, averaged over directions and for a mole of the formula as it's written. A relative one has the largest as 100, and is null where symmetry forbids the line. Brackets give the direction of the field that is absorbed. Only the main shares of the kinetic energy are given.", "The remaining notes are on the crystal's structure and ground state.", "In our tests on oxides, the gap in r²SCAN with a U missed measured ones by 0.5 eV on average, and was about as often too wide as too narrow.", "r²SCAN+U can choose the wrong magnetic order, or give one to a crystal that really has none.", "With a U, an order of the d orbitals can distort a crystal far more than it really does."], "caution": "Some of these results are doubtful; see the notes after them.", "structure": {"cell": {"a": 5.946, "c": 14.558}, "sites": [["Mg", "6c", 0, 0, 0.3745], ["Cr", "3a", 0, 0, 0], ["V", "9d", 0.5, 0, 0.5], ["O", "6c", 0, 0, 0.2388], ["O", "18f", 0.0274, 0.5053, 0.7516]], "relaxed_in": "r²SCAN+U (U = 1 eV on Cr and 1 eV on V)", "starting_structure": "a guess, made by putting other elements into another crystal's structure, and relaxing or resizing it with learned potentials"}, "values": {"infrared_active_lines": 16, "strongest_line_cm-1": 408, "its_intensity_km_per_mol": 2818, "total_intensity_km_per_mol": 10311, "highest_polar_longitudinal_frequency_cm-1": 737, "lines": [{"frequency_cm-1": 190, "symmetry": "Eu (⊥ c)", "relative_intensity": 3, "raman_active": false, "kinetic_energy": "V 61%, Cr 20%, O 19%"}, {"frequency_cm-1": 194, "symmetry": "Au (∥ c)", "relative_intensity": 0, "raman_active": false, "kinetic_energy": "V 81%, O 18%"}, {"frequency_cm-1": 214, "symmetry": "Au (∥ c)", "relative_intensity": 2, "raman_active": false, "kinetic_energy": "Cr 31%, Mg 27%, O 24%"}, {"frequency_cm-1": 216, "symmetry": "Eu (⊥ c)", "relative_intensity": 9, "raman_active": false, "kinetic_energy": "V 53%, Mg 25%, O 20%"}, {"frequency_cm-1": 272, "symmetry": "Eu (⊥ c)", "relative_intensity": 4, "raman_active": false, "kinetic_energy": "V 62%, Cr 30%"}, {"frequency_cm-1": 303, "symmetry": "Eg", "relative_intensity": null, "raman_active": true, "kinetic_energy": "Mg 74%, O 26%"}, {"frequency_cm-1": 305, "symmetry": "Ag", "relative_intensity": null, "raman_active": true, "kinetic_energy": "Mg 76%, O 24%"}, {"frequency_cm-1": 371, "symmetry": "Eg", "relative_intensity": null, "raman_active": true, "kinetic_energy": "O 98%", "motion": "stretches V–O"}, {"frequency_cm-1": 373, "symmetry": "Ag", "relative_intensity": null, "raman_active": true, "kinetic_energy": "O 98%", "motion": "stretches V–O"}, {"frequency_cm-1": 402, "symmetry": "Au (∥ c)", "relative_intensity": 0, "raman_active": false, "kinetic_energy": "O 45%, V 32%, Mg 20%", "motion": "stretches V–O"}, {"frequency_cm-1": 408, "symmetry": "Eu (⊥ c)", "relative_intensity": 100, "raman_active": false, "kinetic_energy": "O 41%, Mg 25%, V 24%", "motion": "stretches V–O"}, {"frequency_cm-1": 414, "symmetry": "Au (∥ c)", "relative_intensity": 6, "raman_active": false, "kinetic_energy": "V 38%, Cr 34%, Mg 22%"}, {"frequency_cm-1": 420, "symmetry": "Eu (⊥ c)", "relative_intensity": 7, "raman_active": false, "kinetic_energy": "O 37%, V 33%, Mg 26%", "motion": "stretches V–O"}, {"frequency_cm-1": 420, "symmetry": "Au (∥ c)", "relative_intensity": 2, "raman_active": false, "kinetic_energy": "V 48%, O 38%", "motion": "stretches V–O"}, {"frequency_cm-1": 424, "symmetry": "Eg", "relative_intensity": null, "raman_active": true, "kinetic_energy": "O 100%"}, {"frequency_cm-1": 439, "symmetry": "Eu (⊥ c)", "relative_intensity": 64, "raman_active": false, "kinetic_energy": "O 72%", "motion": "stretches V–O"}, {"frequency_cm-1": 459, "symmetry": "Au (∥ c)", "relative_intensity": 83, "raman_active": false, "kinetic_energy": "O 66%, V 18%, Cr 15%"}, {"frequency_cm-1": 475, "symmetry": "Eu (⊥ c)", "relative_intensity": 11, "raman_active": false, "kinetic_energy": "O 95%", "motion": "stretches V–O"}, {"frequency_cm-1": 526, "symmetry": "Eg", "relative_intensity": null, "raman_active": true, "kinetic_energy": "O 85%"}, {"frequency_cm-1": 529, "symmetry": "Ag", "relative_intensity": null, "raman_active": true, "kinetic_energy": "O 84%, Mg 16%"}, {"frequency_cm-1": 598, "symmetry": "Ag", "relative_intensity": null, "raman_active": true, "kinetic_energy": "O 94%", "motion": "stretches Mg–O"}, {"frequency_cm-1": 601, "symmetry": "Eg", "relative_intensity": null, "raman_active": true, "kinetic_energy": "O 91%", "motion": "stretches Mg–O and V–O"}, {"frequency_cm-1": 613, "symmetry": "Au (∥ c)", "relative_intensity": 19, "raman_active": false, "kinetic_energy": "O 80%", "motion": "stretches V–O and Mg–O"}, {"frequency_cm-1": 620, "symmetry": "Eu (⊥ c)", "relative_intensity": 51, "raman_active": false, "kinetic_energy": "O 77%", "motion": "stretches Mg–O and V–O"}, {"frequency_cm-1": 627, "symmetry": "Au (∥ c)", "relative_intensity": 3, "raman_active": false, "kinetic_energy": "O 89%", "motion": "stretches V–O and Mg–O"}, {"frequency_cm-1": 678, "symmetry": "Ag", "relative_intensity": null, "raman_active": true, "kinetic_energy": "O 100%", "motion": "stretches Mg–O and V–O"}]}, "ground_state": {"method": "r²SCAN+U", "program": "dft", "energy_above_hull_meV_per_atom": 2, "magnetic_order": "ferrimagnetic"}, "notes_on_the_results": {"notes": ["The second strongest line, at 459 cm⁻¹, is 83% as strong as the strongest, so a small error could make them change places.", "The Born charges, as means over directions and each element's atoms, are 2.22 for Mg, 2.95 for Cr, 3.13 for V and −2.10 for O. A line's dipole needn't follow from the mean Born charges, since their principal values run from 2.27 to 4.33 for Cr and from 1.89 to 5.00 for V.", "The remaining notes are on the crystal's structure and ground state.", "The crystal's structure is within 0.1 Å of space group R-3m.", "The crystal's relaxation began in space group R-3m with 14 atoms in the primitive cell, and didn't keep that symmetry."]}, "run_times": {"this_property": ["r²SCAN+U finite-difference Γ-point phonons with their ground state (14 atoms, 162 k-points, spin-polarised): 8.1 min on 16 vCPUs (Intel Xeon).", "r²SCAN+U single point with Berry-phase polarisation, 15 runs (14 atoms, 7×7×7 k-mesh, spin-polarised): 14 s to 2.9 min each on 16 vCPUs, summing to 20 min.", "HSE06 single point (14 atoms, 4×4×4 k-mesh, spin-polarised): 2.9 min on 16 vCPUs (Intel Xeon).", "HSE06 DFPT permittivity and Born charges with their ground state (14 atoms, 4×4×4 k-mesh, further k-points of its own for the field's response, spin-polarised): 3.2 min on 32 vCPUs (Intel Xeon).", "Together these used 10 vCPU-hours."]}}